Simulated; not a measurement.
{"formula": "YBiSe3", "space_group": "R3m", "property": "lattice thermal conductivity", "of": {"temperature_K": 300}, "method": {"name": "the phonons' Boltzmann equation with three-phonon, four-phonon and isotope scattering, and wave-like tunnelling between branches, on forces from r²SCAN+rVV10", "program": "The DFT code, phono3py 4.13 and FourPhonon 1.3, with our own scripts for the force constants", "known_error": "In our test of r²SCAN+rVV10 near 300 K on 14 crystals of layers or chains, and none of molecules, it was typically a factor of 1.4 from the measured value, and mostly too high."}, "notes": ["The crystal is taken as perfectly ordered, and any mixing of its elements on one kind of site, as in a solid solution, would usually lower the conductivity, and greatly if their masses differ widely.", "The conductivity is a mean over directions, for the perfect lattice as it is at 0 K, whether or not that survives to this temperature.", "The force constants were fitted to the forces in 166 randomly displaced supercells, with Born charges found by perturbation theory with r²SCAN.", "Across weak bonds the value is the least sure: in three layered crystals, other random supercells moved it by 11 to 24%, and the ratio of the best direction to the worst by up to 37%.", "The strongest bonds set the cubic forces' share, which says little of a loosely held atom.", "The carriers' medians are weighted by the heat that each mode carries, and that of the free path needn't be the product of the other two. These medians follow whichever modes still carry the heat, so more scattering can raise them.", "The carriers' speed along a direction is only its part that way, and the figures that name no direction are of the mean.", "Branches are counted from the lowest at each wavevector.", "The phonons' mesh has 2,601 wavevectors, and a listed mode's share of the heat is that of all its equivalent wavevectors together. The modes nearest Γ also stand for the longer waves that the mesh misses, so their shares, and those of the lowest frequencies, depend on the mesh.", "Tunnelling between branches is in the conductivity, and is left out of the shares of the heat and of the medians.", "An element's sites are numbered in the order in which the structure lists them.", "Wavevectors q are in the reciprocal axes of the conventional cell.", "The vibrations are calculated without spin–orbit coupling, which can shift them with such heavy atoms.", "The remaining notes are on the crystal's structure and ground state.", "Without spin–orbit coupling, the gap in r²SCAN+rVV10 of a compound of Pb, Bi or Po can be far wider than the real one, as it is in PbTe and Bi₂Te₃.", "With spin–orbit coupling a gap in r²SCAN+rVV10 is usually too narrow, so it needn't be nearer the real one than the gap without."], "structure": {"cell": {"a": 4.126, "c": 29.045}, "sites": [["Y", "3a", 0, 0, 0], ["Bi", "3a", 0, 0, 0.201], ["Se", "3a", 0, 0, 0.3815], ["Se", "3a", 0, 0, 0.6048], ["Se", "3a", 0, 0, 0.8151]], "relaxed_in": "r²SCAN+rVV10", "starting_structure": "a calculated one, made by putting other elements into a structure from the Materials Project or the Crystallography Open Database and relaxing it with the learned potential PET-OMat"}, "values": {"conductivity_W_per_m_K": 3.0, "conductivity_by_axis_W_per_m_K": {"a": 3.9, "b": 3.9, "c": 1.2}, "isotopically_pure_conductivity_W_per_m_K": 3.1, "conductivity_in_100_nm_grains_W_per_m_K": 2.0, "conductivity_by_axis_within_one_100_nm_grain_W_per_m_K": {"a": 2.7, "b": 2.7, "c": 0.45}, "frequency_below_which_heat_is_carried_in_100_nm_grains_cm-1": {"50%": 47, "90%": 95}, "percent_of_heat_by_the_lowest_three_branches_in_100_nm_grains": 67, "lattice_thermal_diffusivity_mm2_per_s": 2.2, "isochoric_heat_capacity_MJ_per_m3_K": 1.4, "heat_carriers": {"median_free_path_nm": 40, "median_speed_km_per_s": 1.7, "median_lifetime_ps": 20, "percent_of_heat_capacity_that_carries_half_the_heat": 1.3}, "heat_carriers_along_the_best_direction": {"median_speed_km_per_s": 1.3, "median_lifetime_ps": 16, "percent_of_heat_capacity_that_carries_half_the_heat": 1.4}, "heat_carriers_along_the_worst_direction": {"median_speed_km_per_s": 1.4, "median_lifetime_ps": 120, "percent_of_heat_capacity_that_carries_half_the_heat": 0.04}, "frequency_below_which_heat_is_carried_cm-1": {"50%": 33, "90%": 88}, "percent_of_heat_by_frequency_cm-1": {"0 to 20": 23, "20 to 40": 36, "40 to 60": 17, "60 to 80": 11, "80 to 100": 7, "100 to 120": 2, "over 120": 4}, "percent_of_heat_by_branch": {"1": 26, "2": 24, "3": 28, "4": 6, "5": 6, "6": 4, "7 to 15": 5}, "modes_that_carry_the_most_heat": [{"branch": 3, "at": "q = (0, 0, 1/3)", "equivalent_wavevectors": 2, "frequency_cm-1": 11, "speed_km_per_s": 2.7, "lifetime_ps": 430, "percent_of_heat": 3.4}, {"branch": 3, "at": "q = (1/17, 0, 0)", "equivalent_wavevectors": 6, "frequency_cm-1": 20, "speed_km_per_s": 3.5, "lifetime_ps": 52, "percent_of_heat": 3.1}, {"branch": 3, "at": "q = (1/17, 0, 1/3)", "equivalent_wavevectors": 6, "frequency_cm-1": 20, "speed_km_per_s": 3.3, "lifetime_ps": 72, "percent_of_heat": 2.9}, {"branch": 1, "at": "q = (0, 1/17, 1/3)", "equivalent_wavevectors": 6, "frequency_cm-1": 11, "speed_km_per_s": 1.7, "lifetime_ps": 250, "percent_of_heat": 2.8}, {"branch": 2, "at": "q = (0, 1/17, 1/3)", "equivalent_wavevectors": 6, "frequency_cm-1": 12, "speed_km_per_s": 1.9, "lifetime_ps": 140, "percent_of_heat": 1.9}, {"branch": 1, "at": "q = (1/17, 0, 0)", "equivalent_wavevectors": 6, "frequency_cm-1": 9, "speed_km_per_s": 1.7, "lifetime_ps": 130, "percent_of_heat": 1.9}, {"branch": 2, "at": "q = (1/17, 0, 0)", "equivalent_wavevectors": 6, "frequency_cm-1": 12, "speed_km_per_s": 2.2, "lifetime_ps": 77, "percent_of_heat": 1.7}, {"branch": 1, "at": "q = (1/17, 1/17, 1/3)", "equivalent_wavevectors": 12, "frequency_cm-1": 17, "speed_km_per_s": 1.7, "lifetime_ps": 89, "percent_of_heat": 1.6}], "heat_capacity_weighted_anharmonic_linewidth_percent_of_frequency": 1.7, "cubic_forces_at_classical_thermal_displacements_percent_of_harmonic": 19, "four_phonon_percent_of_heat_carrying_phonons_scattering": 6, "tunnelling_percent_of_conductivity": 2}, "ground_state": {"method": "r²SCAN+rVV10", "program": "dft", "energy_above_hull_meV_per_atom": 36, "magnetic_order": "none"}, "notes_on_the_results": {"notes": ["The conductivity would be 8% higher without four-phonon scattering, and 5% lower in the relaxation-time approximation.", "Our own correction for the longest sound waves, which phono3py's mesh samples poorly, gives 9% of the conductivity.", "The grains' walls are taken to scatter every phonon. The conductivity in grains includes 0.07 W/(m K) of tunnelling, which was calculated again with the walls' scattering added to the modes' widths. The values by axis within one grain include tunnelling.", "By the fitted force constants, the lowest optical mode at Γ is 44 cm⁻¹, moving the atoms mostly perpendicular to c, with 42% of its kinetic energy on Bi, 34% on Se (23% on Se1) and 24% on Y; and the lowest mode of the waves that double the cell, at q = (0, 0, 3/2), is 17 cm⁻¹, moving the atoms mostly perpendicular to c, with 49% of its kinetic energy on Bi, 38% on Se (15% on Se3 and 12% on Se2) and 13% on Y. Under 40 cm⁻¹ the fit can be off by tens of cm⁻¹, and can hide a weak instability. A mode can be low because its atoms are heavy, so these shares needn't show which atom is held most loosely.", "A separate calculation of its harmonic spectrum, by frozen waves, found no imaginary mode at its own wavevectors."]}, "run_times": {"this_property": ["Drawing of randomly displaced supercells: 1 s on 4 vCPUs (Intel Xeon).", "r²SCAN+rVV10 single point, 127 runs: from 9 s (20 atoms, 2×2×2 k-mesh) to 61 s (30 atoms, 12 k-points) on 4 vCPUs, summing to 50 min.", "r²SCAN+rVV10 single point, 43 runs: from 6 s (30 atoms, 2×2×2 k-mesh) to 40 s (30 atoms, 36 k-points) on 16 vCPUs, summing to 8.7 min.", "r²SCAN DFPT permittivity and Born charges with their ground state (5 atoms, 200 k-points, further k-points of its own for the field's response): 26 s on 4 vCPUs (AMD EPYC).", "phono3py and FourPhonon, phonon Boltzmann transport with three-phonon scattering and randomly sampled four-phonon processes, after a fit of force constants to given forces (5 atoms, 2,601 three-phonon q-points): 4.9 min on 16 vCPUs (AMD EPYC).", "Together these used 7.0 vCPU-hours."]}}